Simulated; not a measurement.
{"formula": "ScHf3Rh4", "space_group": "Pmmm", "property": "orbital make-up of the electronic states", "method": {"name": "r²SCAN, with Löwdin's projections of the states", "program": "our DFT code", "known_error": "In our tests on 61 crystals, our DFT code and VASP agreed within 0.05 eV on a centre and 1 point on a share nine times in ten, but another choice of orbitals often changes a share by 10 to 60% of itself, and typically moves a centre by 0.1 eV, or by 0.3 for an early metal's d and 0.7 for a metal's p."}, "notes": ["Our DFT code projects the states on free atoms' orbitals, made orthogonal by Löwdin's method, and our own script averages over energy, so counts and shares are approximate.", "A shell's centre is the mean energy of the middle 80% of its filled states, over all its element's atoms, and its marks are the means around their 10% and 90% points. Its count includes its share of the bonds, so a formally empty shell has one too.", "Energies are from the Fermi level, and states are counted down to −12 eV, or −17 for Sc 3d and Hf 5d. A shell may have gaps between its marks, so its centre is a mean and needn't be a level. Weight in a distant band can pull a mark far out, and the centre too.", "Densities of states are of both spins, and are converged to about 5%, except beside narrow peaks and in dips. Those at the Fermi level are averaged over about 0.1 eV, so beside a steep edge they take in its tail.", "The rest of the states lies in shells that aren't named, such as most elements' outer s, or in no orbital, as between the atoms. Most metals' empty p shells aren't projected on, so their neighbours' counts and shares take in part of that weight.", "The d shell of Sc is wide enough to take in part of the neighbours' states, so its weight in the filled states and at the Fermi level can be too high.", "These states are calculated without spin–orbit coupling, which would split Hf 5d."], "structure": {"cell": {"a": 3.138, "b": 4.669, "c": 9.351}, "sites": [["Sc", "1a", 0, 0, 0], ["Hf", "1c", 0, 0, 0.5], ["Hf", "2r", 0, 0.5, 0.2462], ["Rh", "1f", 0.5, 0.5, 0], ["Rh", "1h", 0.5, 0.5, 0.5], ["Rh", "2s", 0.5, 0, 0.2575]], "relaxed_in": "r²SCAN", "starting_structure": "a calculated one from the Alexandria database"}, "values": {"filled_shells": {"Sc 3d": {"electrons_per_atom": 1.7, "centre_eV": -2.82, "lower_mark_eV": -4.6, "upper_mark_eV": -0.5}, "Hf 5d": {"electrons_per_atom": 2.9, "centre_eV": -3.31, "lower_mark_eV": -5.1, "upper_mark_eV": -0.7}, "Rh 4d": {"electrons_per_atom": 8.3, "centre_eV": -3.34, "lower_mark_eV": -4.8, "upper_mark_eV": -1.8}}, "states_at_the_fermi_level_per_eV_per_atom": 0.7, "mean_states_per_eV_per_atom_in_ranges_from_the_fermi_level": {"−1.5 to 0 eV": 0.4, "−0.3 to 0 eV": 0.67, "0 to 0.3 eV": 0.83, "0 to 1.5 eV": 1.07}, "shares_at_the_fermi_level_percent": {"Rh 4d": 38, "Hf 5d": 38, "Sc 3d": 9, "the rest": 16}, "states_at_the_fermi_level_per_eV_per_atom_of_its_element": {"Sc 3d": 0.48, "Hf 5d": 0.7, "Rh 4d": 0.53}}, "ground_state": {"method": "r²SCAN", "program": "our DFT code", "energy_above_hull_meV_per_atom": 43, "magnetic_order": "none"}, "notes_on_the_results": {"notes": ["Within 1.5 eV of the Fermi level the density of states, per eV and atom and averaged over about 0.1 eV, is highest (1.46) at +1.45 eV. Within 1.5 eV of the Fermi level it is lowest (0.21) at −1.00 eV."]}, "run_times": {"this_property": ["Our DFT code, r²SCAN single point with density of states (8 atoms, 352 k-points, 2,058-point k-mesh for the density of states): 31 s on 16 vCPUs (AMD EPYC)."]}}